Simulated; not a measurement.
{"material": "amorphous SiO₂/largely crystalline HfO₂ with an oxide layer of 75% Ba and 25% Lu", "family": "dipole layers between amorphous silica and largely crystalline hafnia", "design": {"dopant": "Ba", "codopant": "Lu", "share": 25}, "added_cations_1e14_per_cm2": {"Ba": 5.44, "Lu": 1.81}, "method": "Learned potentials made this structure. NEP89 quenched the two films, and PET-MAD relaxed them, and then, with every mass set to 25 u, melted the middle of the stack at 5000 K, held it at 3200 K for 4.5 ps, cooled it to 1400 K in 9 ps and then to 100 K, and relaxed it. r²SCAN at 500 eV (PAW, Γ point, dipole correction) then relaxed it for up to 12 steps, towards 0.12 eV/Å. Atoms tagged 0 stayed where the potentials put them, and those tagged 2 moved as one body. The undoped stacks' and crystalline oxides' values were calculated beforehand in the DFT code, with the same PAW files. A threshold shift is the vacuum step of a blank, which is the same stack with a layer of HfO₂, less this stack's.", "check_against_measurements": "This method missed its check: for six elements, differences between mean shifts were 0.32 V off, where 0.25 was allowed and predicting no change gives 0.44. That supports a large change's direction, and not its size. The other quantities are unchecked. No measured shift was compared for Ba. No measured shift was compared for Lu.", "limits": "There is no silicon channel, gate metal or fixed charge, and the layer was put at the interface by hand. The potentials have no explicit long-range electrostatics. PET-MAD's energies favour large dipoles more than r²SCAN's do, so it probably exaggerates differences between layers. The slab's free faces can set its gap. The melt's height is fixed by an assumed volume for each oxide, which the added thickness mostly repeats.", "note": "This is one small glass. Its step scatters from glass to glass by 0.6 to 1.2 V, depending on the layer, so only the mean of many is a prediction. A state's shares are as the DFT code divides it among the atoms, and another division would give other shares.", "zero_of_the_shifts": "The blank only adds HfO₂ to HfO₂, which should shift nothing, yet its vacuum step lies 0.26 ± 0.05 V from that of the stack with no layer, for an unknown cause. So the zero of these shifts is unsure by about that much, and those from the blank were mostly more negative than the measured ones.", "threshold_shift_of_all_cells_V": {"mean": -1.091, "standard_error": 0.083, "cells": 128, "mean_from_the_stack_with_no_layer": -0.827}, "r2SCAN": {"vacuum_step_hafnia_less_silica_eV": 1.396, "slab_gap_eV": 3.924, "highest_filled_state_shares": {"Si": 0.0, "O": 0.95, "Hf": 0.05, "Ba": 0.0, "Lu": 0.0}, "lowest_empty_state_shares": {"Si": 0.16, "O": 0.64, "Hf": 0.08, "Ba": 0.1, "Lu": 0.02}, "threshold_shift_V": -1.792, "largest_force_left_eV_per_angstrom": 0.088, "dopants": {"Ba": {"effective_coordination_number": 6.51, "oxygen_bond_angstrom": 2.762, "share_of_its_oxygens_on_Si": 0.52, "share_of_its_oxygens_on_Hf": 0.55}, "Lu": {"effective_coordination_number": 5.14, "oxygen_bond_angstrom": 2.164, "share_of_its_oxygens_on_Si": 0.82, "share_of_its_oxygens_on_Hf": 0.36}}, "Si_O_Si_bridges": 41, "oxygens_on_one_Si": 14, "O_O_bonds": 0}, "structure_from_the_learned_potentials": {"cell_angstrom": [10.5, 10.5, 31.0], "elements": "Si O O Si Si Si Si O O Si Si O Si O O O O O O Si O O Si O O O O Si O Si O Si O O O O O O Si O O O Si O Si O Si Si O Si O Si Si O O Si O O O O O O O Si O Si O O O O O O O O O O Hf O O O O O O Hf Hf O Hf Hf Hf Hf O Hf O O Hf Hf Hf O O O O O O Hf Hf O O O O O O O Hf O O Hf O O O O O Hf O Hf O O O O O O O Hf O Hf O Hf Hf O O O Hf O Hf Hf Ba Ba O Lu O O O O Ba Ba O O Ba O Ba O Lu", "tags": "11100111110010101000110110011010100010101011100001110010100110110111010111121121121111111211121121112122112111212211122121112212122112112111221111111111111111111", "positions_angstrom": [[8.407, 1.758, 13.37], [4.528, 4.692, 10.879], [2.524, 8.233, 11.242], [3.596, 3.694, 6.826], [5.059, 10.08, 8.645], [8.988, 4.333, 11.982], [4.737, 5.231, 12.415], [8.967, 3.353, 13.343], [8.654, 5.792, 12.434], [2.185, 6.792, 11.973], [6.963, 6.134, 8.413], [6.933, 4.547, 8.703], [10.209, 0.326, 11.467], [4.485, 0.013, 5.435], [4.433, 9.248, 12.751], [4.47, 0.942, 7.949], [2.168, 3.15, 13.15], [0.477, 1.61, 8.092], [4.698, 9.013, 7.498], [1.615, 8.083, 7.284], [2.208, 9.242, 14.329], [10.217, 5.852, 9.548], [4.222, 6.594, 6.778], [0.011, 4.14, 11.492], [7.946, 3.67, 10.946], [10.227, 4.294, 7.435], [6.672, 10.283, 8.812], [4.012, 8.79, 11.22], [3.308, 0.893, 12.836], [5.058, 1.201, 6.432], [6.102, 6.148, 12.367], [3.952, 9.093, 6.034], [9.983, 0.029, 9.894], [4.401, 7.62, 5.498], [2.312, 8.982, 6.075], [0.42, 6.954, 7.212], [5.033, 4.19, 13.559], [8.428, 6.353, 7.71], [4.306, 3.393, 9.944], [5.656, 6.439, 7.521], [10.327, 9.515, 12.302], [4.059, 3.789, 8.373], [3.457, 10.093, 13.83], [3.264, 2.408, 10.713], [7.196, 3.264, 9.589], [4.502, 2.638, 5.981], [7.608, 0.792, 7.913], [0.862, 3.185, 7.91], [8.03, 2.126, 8.784], [6.594, 7.278, 11.292], [0.92, 6.809, 12.904], [0.787, 4.898, 10.306], [9.959, 5.845, 7.951], [2.048, 3.235, 6.809], [7.496, 8.383, 11.996], [10.395, 0.1, 8.346], [7.173, 6.809, 9.855], [1.39, 3.783, 9.336], [3.802, 5.15, 6.177], [0.962, 1.364, 11.692], [4.062, 0.118, 15.26], [8.996, 0.065, 7.484], [2.035, 5.764, 10.745], [2.415, 2.008, 12.05], [0.916, 9.347, 8.085], [10.383, 3.828, 16.911], [5.759, 2.582, 9.99], [4.266, 9.979, 10.08], [6.688, 1.162, 6.597], [5.256, 0.82, 18.864], [2.917, 7.122, 7.693], [5.135, 7.782, 10.732], [10.089, 9.652, 20.706], [3.645, 3.199, 18.224], [7.054, 6.921, 19.767], [6.79, 0.392, 25.565], [3.704, 5.157, 18.216], [1.193, 1.261, 15.695], [8.72, 6.168, 23.925], [6.611, 1.878, 20.812], [0.655, 6.571, 20.764], [9.984, 4.128, 23.183], [9.709, 2.165, 20.573], [8.206, 1.541, 19.502], [8.981, 7.936, 16.663], [8.966, 4.981, 20.07], [0.966, 1.582, 19.376], [5.236, 7.08, 20.967], [0.311, 2.523, 22.294], [5.318, 5.968, 24.434], [9.553, 7.655, 18.575], [5.607, 2.428, 22.664], [0.674, 3.302, 18.257], [3.63, 9.56, 24.393], [5.674, 10.286, 20.698], [10.413, 6.078, 22.591], [7.656, 7.746, 23.219], [4.023, 0.242, 21.648], [4.088, 5.35, 16.348], [4.819, 8.653, 19.744], [6.702, 4.97, 25.408], [9.288, 7.162, 14.903], [0.422, 7.669, 23.689], [5.55, 10.011, 24.374], [0.365, 5.158, 19.458], [9.138, 7.641, 21.852], [7.464, 2.835, 23.475], [6.204, 6.286, 22.609], [9.777, 0.936, 18.292], [3.698, 7.804, 22.128], [2.042, 2.631, 23.309], [3.782, 5.652, 20.519], [2.794, 0.703, 23.137], [6.116, 8.039, 24.545], [1.342, 3.841, 20.831], [8.537, 8.417, 20.076], [7.548, 10.09, 19.496], [6.435, 0.424, 22.757], [4.676, 4.255, 23.411], [3.091, 8.453, 17.111], [3.563, 6.7, 24.937], [3.045, 4.411, 22.015], [6.688, 8.65, 21.596], [9.714, 0.551, 16.302], [8.598, 9.426, 23.836], [9.942, 0.96, 23.28], [4.373, 3.03, 21.104], [8.955, 2.555, 25.514], [9.543, 5.09, 17.491], [1.891, 5.794, 22.902], [4.51, 1.446, 23.961], [7.641, 5.357, 18.636], [5.672, 4.846, 18.845], [8.232, 1.084, 24.395], [9.47, 1.009, 14.3], [10.231, 9.451, 22.676], [8.356, 4.211, 24.61], [7.379, 6.713, 16.996], [1.529, 1.092, 21.251], [1.845, 5.934, 18.271], [2.513, 7.827, 23.692], [1.509, 9.758, 23.441], [5.328, 2.753, 19.294], [2.181, 10.01, 16.386], [5.576, 9.203, 17.27], [2.098, 8.471, 19.666], [0.26, 9.276, 16.426], [0.47, 2.728, 14.35], [2.005, 0.336, 18.278], [6.882, 1.689, 13.685], [8.817, 1.174, 11.87], [8.153, 9.728, 16.415], [1.998, 6.671, 15.424], [7.209, 5.27, 14.771], [7.336, 3.011, 18.49], [9.441, 2.719, 16.198], [6.32, 0.377, 11.684], [0.937, 4.244, 15.735], [3.848, 2.904, 15.357], [3.503, 6.269, 12.795], [9.489, 7.732, 12.91]]}, "structure_after_r2SCAN": {"cell_angstrom": [10.5, 10.5, 31.0], "elements": "Si O O Si Si Si Si O O Si Si O Si O O O O O O Si O O Si O O O O Si O Si O Si O O O O O O Si O O O Si O Si O Si Si O Si O Si Si O O Si O O O O O O O Si O Si O O O O O O O O O O Hf O O O O O O Hf Hf O Hf Hf Hf Hf O Hf O O Hf Hf Hf O O O O O O Hf Hf O O O O O O O Hf O O Hf O O O O O Hf O Hf O O O O O O O Hf O Hf O Hf Hf O O O Hf O Hf Hf Ba Ba O Lu O O O O Ba Ba O O Ba O Ba O Lu", "tags": "11100111110010101000110110011010100010101011100001110010100110110111010111121121121111111211121121112122112111212211122121112212122112112111221111111111111111111", "positions_angstrom": [[8.601, 1.818, 13.457], [4.635, 4.708, 10.87], [2.669, 8.231, 11.305], [3.596, 3.694, 6.826], [5.059, 10.08, 8.645], [9.015, 4.384, 12.02], [4.864, 5.214, 12.421], [8.994, 3.458, 13.398], [8.717, 5.868, 12.417], [2.309, 6.777, 11.992], [6.963, 6.134, 8.413], [6.933, 4.547, 8.703], [10.338, 0.383, 11.452], [4.485, 0.013, 5.435], [4.618, 9.331, 12.769], [4.47, 0.942, 7.949], [2.292, 3.214, 13.062], [0.477, 1.61, 8.092], [4.698, 9.013, 7.498], [1.615, 8.083, 7.284], [2.495, 9.369, 14.411], [10.25, 5.857, 9.543], [4.222, 6.594, 6.778], [0.047, 4.186, 11.525], [8.002, 3.7, 10.949], [10.227, 4.294, 7.435], [6.672, 10.283, 8.812], [4.127, 8.86, 11.265], [3.422, 0.922, 12.731], [5.058, 1.201, 6.432], [6.178, 6.2, 12.362], [3.952, 9.093, 6.034], [9.981, 0.039, 9.898], [4.401, 7.62, 5.498], [2.312, 8.982, 6.075], [0.42, 6.954, 7.212], [5.197, 4.192, 13.57], [8.428, 6.353, 7.71], [4.374, 3.415, 9.934], [5.656, 6.439, 7.521], [10.488, 9.58, 12.298], [4.059, 3.789, 8.373], [3.68, 10.252, 13.829], [3.318, 2.444, 10.645], [7.235, 3.282, 9.606], [4.502, 2.638, 5.981], [7.608, 0.792, 7.913], [0.862, 3.185, 7.91], [8.03, 2.126, 8.784], [6.695, 7.31, 11.292], [1.07, 6.821, 12.958], [0.822, 4.911, 10.318], [9.959, 5.845, 7.951], [2.048, 3.235, 6.809], [7.63, 8.406, 11.97], [10.395, 0.1, 8.346], [7.217, 6.805, 9.845], [1.39, 3.783, 9.336], [3.802, 5.15, 6.177], [1.108, 1.387, 11.531], [4.318, 0.395, 15.194], [8.996, 0.065, 7.484], [2.076, 5.788, 10.736], [2.513, 2.043, 11.998], [0.916, 9.347, 8.085], [10.889, 4.117, 17.058], [5.808, 2.583, 9.987], [4.295, 10.02, 10.087], [6.688, 1.162, 6.597], [5.854, 1.505, 18.92], [2.917, 7.122, 7.693], [5.268, 7.892, 10.734], [10.877, 10.378, 20.588], [4.257, 3.881, 18.197], [7.674, 7.552, 19.888], [7.418, 1.148, 25.61], [4.333, 5.829, 18.159], [1.557, 1.512, 15.674], [9.348, 6.924, 23.97], [7.177, 2.618, 20.856], [1.117, 7.131, 20.726], [10.612, 4.884, 23.228], [10.238, 2.705, 20.673], [8.717, 2.272, 19.545], [9.371, 8.303, 16.641], [9.523, 5.449, 20.137], [1.286, 1.639, 19.566], [5.864, 7.732, 21.023], [0.934, 3.286, 22.325], [5.945, 6.724, 24.479], [9.902, 8.097, 18.581], [6.231, 3.196, 22.723], [1.112, 3.558, 18.425], [4.258, 10.316, 24.438], [6.277, 10.968, 20.781], [11.04, 6.823, 22.645], [8.284, 8.502, 23.263], [4.634, 0.964, 21.702], [4.671, 5.872, 16.253], [5.45, 9.318, 19.794], [7.33, 5.726, 25.453], [9.475, 7.439, 14.883], [1.05, 8.425, 23.734], [6.178, 10.767, 24.419], [0.928, 5.593, 19.519], [9.802, 8.475, 21.882], [8.092, 3.591, 23.52], [6.85, 7.007, 22.662], [10.105, 1.321, 18.335], [4.352, 8.521, 22.191], [2.67, 3.387, 23.354], [4.329, 6.4, 20.563], [3.422, 1.459, 23.182], [6.743, 8.795, 24.59], [1.941, 4.561, 20.976], [9.09, 9.064, 20.093], [8.135, 10.793, 19.651], [7.063, 1.18, 22.802], [5.304, 5.011, 23.456], [3.593, 8.782, 17.169], [4.191, 7.456, 24.981], [3.648, 5.137, 22.094], [7.306, 9.345, 21.643], [10.138, 0.879, 16.399], [9.226, 10.182, 23.881], [10.57, 1.716, 23.325], [4.945, 3.754, 21.174], [9.582, 3.311, 25.559], [10.151, 5.493, 17.55], [2.518, 6.55, 22.947], [5.138, 2.202, 24.006], [8.221, 5.95, 18.735], [6.207, 5.552, 18.984], [8.86, 1.84, 24.44], [9.769, 1.274, 14.4], [10.875, 10.242, 22.7], [8.984, 4.967, 24.654], [7.775, 7.134, 17.054], [2.122, 1.761, 21.368], [2.394, 6.334, 18.283], [3.141, 8.583, 23.737], [2.136, 10.514, 23.486], [5.853, 3.442, 19.367], [2.565, 10.265, 16.434], [6.034, 9.89, 17.341], [2.77, 8.831, 19.763], [0.653, 9.556, 16.49], [0.67, 3.035, 14.399], [2.438, 0.642, 18.289], [7.103, 1.529, 13.777], [9.011, 1.258, 11.946], [8.551, 10.086, 16.468], [2.309, 6.936, 15.488], [7.168, 5.688, 14.944], [7.828, 3.721, 18.49], [9.883, 3.063, 16.314], [6.544, 0.382, 11.68], [1.453, 4.427, 15.83], [3.993, 3.183, 15.57], [3.613, 6.225, 12.801], [9.649, 7.772, 12.868]]}, "run_times": ["melt and quench of 2 cells with the learned potential PET-MAD, 64 runs (161 atoms): 1,954 to 5,116 s each on 4 vCPUs (AMD EPYC, Intel Xeon).", "r²SCAN relaxation, 128 runs (161 atoms): 110 to 1,022 s each on 16 vCPUs (AMD EPYC, Intel Xeon).", "HSE06 single point, 4 runs (161 atoms): 421 to 685 s each on 16 vCPUs (AMD EPYC, Intel Xeon)."]}